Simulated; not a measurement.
{"formula": "C26H26F6N8O6Si", "space_group": "P-1", "property": "Bader charges", "method": {"name": "r²SCAN+rVV10, with Bader's analysis of the density", "program": "our DFT code", "known_error": "In our tests on over 100 crystals, our DFT code's and VASP's mean charges of an element differed by 0.01 e in the median, and by about 0.3 e at most, in perchlorates, where our DFT code's match a calculation with all the electrons."}, "notes": ["Sites are numbered by element in the order of the structure's list, and are given only where an element's atoms differ by 0.05 e or more.", "A Bader charge is not an oxidation state: in a salt it's usually smaller, and in an alloy it also counts how the atoms share the space.", "Our own script averages the atoms' charges, and gives any maximum of the density on a bond between two like atoms of a non-metal or metalloid to those atoms.", "The remaining notes are on the crystal's structure and ground state.", "In a crystal of molecules, the gap in r²SCAN+rVV10 was typically 35 to 45% narrower than by G₀W₀ in our tests."], "structure": {"cell": {"a": 6.304, "b": 7.644, "c": 14.89, "alpha": 105.18, "beta": 99.74, "gamma": 93.71}, "sites": [["Si", "1a", 0, 0, 0], ["C", "2i", 0.0886, 0.7698, 0.4483], ["C", "2i", 0.0848, 0.2143, 0.3911], ["C", "2i", 0.1245, 0.8716, 0.6165], ["C", "2i", 0.1189, 0.3156, 0.5606], ["C", "2i", 0.2123, 0.8629, 0.5369], ["C", "2i", 0.2052, 0.3096, 0.4811], ["C", "2i", 0.2671, 0.4938, 0.8882], ["C", "2i", 0.36, 0.2795, 0.3003], ["C", "2i", 0.3865, 0.7143, 0.8048], ["C", "2i", 0.4166, 0.5478, 0.8398], ["C", "2i", 0.3994, 0.7134, 0.145], ["C", "2i", 0.4148, 0.5578, 0.1763], ["C", "2i", 0.4475, 0.2388, 0.9029], ["O", "2i", 0.0511, 0.697, 0.286], ["O", "2i", 0.3547, 0.8437, 0.3715], ["O", "2i", 0.4678, 0.4085, 0.3614], ["N", "2i", 0.1709, 0.7697, 0.3642], ["N", "2i", 0.1654, 0.1953, 0.3087], ["N", "2i", 0.2872, 0.3438, 0.918], ["N", "2i", 0.4219, 0.2051, 0.2163], ["H", "2i", 0.0792, 0.1051, 0.249], ["H", "2i", 0.1328, 0.5693, 0.9051], ["H", "2i", 0.2172, 0.9481, 0.6856], ["H", "2i", 0.1775, 0.3057, 0.9554], ["H", "2i", 0.2155, 0.3845, 0.6296], ["H", "2i", 0.2615, 0.6747, 0.7402], ["H", "2i", 0.2691, 0.7963, 0.1579], ["H", "2i", 0.3264, 0.8171, 0.8575], ["H", "2i", 0.2939, 0.5205, 0.2136], ["H", "2i", 0.3721, 0.9303, 0.5427], ["H", "2i", 0.3657, 0.3758, 0.4887], ["H", "2i", 0.3167, 0.1171, 0.162], ["H", "2i", 0.4479, 0.1236, 0.932], ["F", "2i", -0.0027, 0.0028, 0.1143], ["F", "2i", 0.0399, 0.2332, 0.0314], ["F", "2i", 0.2697, -0.0044, 0.0198]], "relaxed_in": "r²SCAN+rVV10", "starting_structure": "a measured one from the Crystallography Open Database"}, "values": {"mean_charges_e": {"Si": 3.41, "C": 0.32, "O": -0.77, "N": -0.91, "H": 0.21, "F": -0.87}, "charges_of_unlike_sites_e": {"C1": 0.26, "C2": 0.42, "C3": -0.01, "C4": 0.02, "C5": 0.02, "C6": 0.02, "C7": 0.49, "C8": 1.99, "C9": 0.41, "C10": 0.04, "C11": 0.03, "C12": 0.0, "C13": 0.46, "O1": -0.55, "O2": -0.5, "O3": -1.25, "N1": 0.3, "N2": -1.31, "N3": -1.37, "N4": -1.28, "H1": 0.48, "H2": 0.17, "H3": 0.05, "H4": 0.54, "H5": 0.12, "H6": 0.08, "H7": 0.12, "H8": 0.08, "H9": 0.13, "H10": 0.13, "H11": 0.15, "H12": 0.48, "H13": 0.19}, "mean_basin_volumes_Å3": {"Si": 2.3, "C": 9.8, "O": 17.1, "N": 12.2, "H": 4.9, "F": 14.4}}, "ground_state": {"method": "r²SCAN+rVV10", "program": "our DFT code", "energy_above_hull_meV_per_atom": 267, "magnetic_order": "none"}, "run_times": {"this_property": ["Our DFT code, r²SCAN+rVV10 single point with Bader charges (73 atoms, 60 k-points): 58 s on 16 vCPUs (Intel Xeon)."]}}